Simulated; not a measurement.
{"formula": "Rb2KTl3F6", "space_group": "C2/m", "property": "refractive index and optical absorption", "method": {"name": "r²SCAN by independent particles, moved to HSE06's gap, without excitons, local fields, phonons or spin–orbit coupling", "program": "dft", "known_error": "In our tests on 54 crystals with direct gaps over 1.2 eV, it missed the refractive index measured below the gap by 3% on average, while Abbe numbers were about a quarter too high, and absorption near the edge was often only half the measured."}, "notes": ["If p, d or f levels of Tl form a band edge, spin–orbit coupling mixes them, which can shrink the spread between polarisations.", "The onsets share the error of HSE06's gap. In our tests on ten halides of Tl or Pb, HSE06 without spin–orbit coupling missed the measured gap by 0.3 eV on average, either way.", "In our tests on five halides of Tl or Pb, HSE06's gap with the coupling was 0.4 to 1.0 eV narrower than the measured one.", "Coordinates of k are in the reciprocal axes of the conventional cell.", "The remaining notes are on the crystal's structure and ground state.", "Without spin–orbit coupling, the gap in r²SCAN of a halide of Tl or Pb is typically about 10% too narrow.", "With spin–orbit coupling a gap in r²SCAN is usually too narrow, so it needn't be nearer the real one than the gap without."], "caution": "Some of these results are doubtful; see the notes after them.", "values": {"refractive_index_at_long_wavelengths": 1.74, "electronic_permittivity": 3.01, "refractive_index_at_589_nm": 1.78, "refractive_index_at_589_nm_by_polarisation": {"at 34° from c": 1.74, "at 48° from a": 1.79, "along b": 1.79}, "birefringence_at_long_wavelengths": 0.037, "birefringence_at_589_nm": 0.048, "abbe_number": 26, "onset_of_direct_absorption_at_1_per_μm_eV": 4.71, "onset_above_band_gap_eV": 0.06, "onset_of_direct_absorption_at_10_per_μm_eV": 4.89, "direct_absorption_at_589_nm_per_μm": 0, "efficiency_of_an_ideal_solar_cell_0.5_μm_thick_by_direct_absorption_percent": 0.0}, "structure": {"cell": {"a": 17.201, "b": 3.9, "c": 7.888, "beta": 103.61}, "sites": [["Rb", "4i", 0.333, 0, 0.6738], ["K", "2a", 0, 0, 0], ["Tl", "2c", 0, 0, 0.5], ["Tl", "4i", 0.3372, 0, 0.1651], ["F", "4i", 0.1548, 0, 0.0693], ["F", "4i", 0.1638, 0, 0.575], ["F", "4i", 0.496, 0, 0.2361]], "relaxed_in": "r²SCAN", "starting_structure": "a calculated one from the Alexandria database"}, "ground_state": {"method": "r²SCAN", "program": "dft", "energy_above_hull_meV_per_atom": 29, "magnetic_order": "none"}, "notes_on_the_results": {"notes": ["Every transition is moved up by 0.72 eV, which makes the least direct gap 4.71 eV, as in HSE06. The band gap in HSE06 is 4.64 eV, and without phonons nothing is absorbed between the two.", "The transition across r²SCAN's least direct gap, at the zone-boundary point k = (0.5, 0.5, −0.5), is allowed: its Kane energy 2|p|²/m is 1.26 eV, as a mean over polarisations. That is summed over the 2 transitions within about 0.03 eV of the lowest.", "Some polarisation reaches 1 per μm at 4.71 eV, and at 5.24 eV all of them do, a spread of 0.53 eV. The first polarisation lies along b and the last at 35° from c, 90° apart.", "Up to 12 eV, the mean ε₂, smoothed by 0.1 eV, has peaks of 3.3 at 5.6 eV, 4.5 at 7.1 eV, 2.5 at 9.0 eV and 2.0 at 10.7 eV.", "Spin–orbit coupling, which is left out, narrows the least direct gap by 0.19 eV, and may move the onsets by as much."]}, "run_times": {"this_property": ["HSE06 single point with band energies (12 atoms, 30 k-points, bands at 8 k-points): 18 s on 16 vCPUs (Intel Xeon).", "r²SCAN single point with independent-particle optics (12 atoms, 80 k-points, 103 bands, k·p interpolation between the k-points): 43 s on 4 vCPUs (AMD EPYC).", "r²SCAN single point with independent-particle optics (12 atoms, 80 k-points, 1 k-point for the optics, 26 empty bands): 16 s on 4 vCPUs (AMD EPYC).", "Together these used 8.7 vCPU-minutes."]}}